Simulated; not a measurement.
{"formula": "La2Ir3PdAl4", "space_group": "P-4m2", "property": "optical response and colour of a metal", "method": {"name": "r²SCAN", "program": "dft", "known_error": "In our tests on 21 metals, its reflectance near 633 nm missed the measured one by 4 percentage points in the median, but by 19 to 28 in copper, TiN and AuAl₂, and in an earlier test by 38 in VN."}, "notes": ["The spectrum is that of independent particles, without local fields or spin–orbit coupling. The free electrons' damping isn't calculated, but taken as 0.1 eV. The transitions between bands are smeared by 0.1 eV, and their lifetimes, which would smooth peaks and dips, are left out.", "A reflectance is a flat surface's at normal incidence, and the colour is that of its mirror reflection in daylight. They and ε are means over polarisations. The film is free-standing and has that mean ε, and the sunlight is AM1.5G. The sphere is far smaller than the wavelength, and a value for a range is a mean over photon energy. The dip is the lowest clear local minimum from 390 to 750 nm, and its place is only rough.", "r²SCAN misplaces the f levels of La, so the transitions from or to them are unreliable.", "The lowest plasmon is taken as the first energy at which ε₁ rises through zero with an ε₂ under 2, or under 5 if that zero is sharp. The strongest peak of energy loss can lie far higher. Over 8 eV ε₁ often grazes zero, so the plasmon can be many eV wide, and another zero could have counted. Its energy hasn't been tested against measurement."], "values": {"unscreened_plasma_energy_of_free_electrons_eV": 3.84, "least_unscreened_plasma_energy_over_polarisations_eV": 3.09, "polarisation_of_plasmon_and_onset": "across c", "lowest_plasmon_eV": 14.58, "interband_onset_eV": null, "reflectance_percent": {"450 nm": 56, "550 nm": 51, "633 nm": 52, "650 nm": 52}, "permittivity_at_633_nm": {"ε1": 0.03, "ε2": 17}, "dip_in_reflectance": {"wavelength_nm": 570, "reflectance_percent": 49}, "interband_ε2": {"0.5 eV": 75, "0.75 eV": 50, "1 eV": 32, "1.25 eV": 23, "1.5 eV": 21, "2 eV": 17, "3 eV": 12, "5 eV": 6.8}, "colour_CIELAB": {"L*": 77, "a*": 1, "b*": -4, "C*": 4}, "sunlight_absorbed_by_an_opaque_piece_percent": 41, "daylight_through_a_10_nm_film_percent": 25, "width_of_hyperbolic_range_eV": 0.0, "absorption_of_a_small_sphere_in_water_um2_per_um3": {"400 to 700 nm": 16, "700 to 1350 nm": 6.1}, "mean_interband_ε2_from_800_to_2500_nm": 37}, "structure": {"cell": {"a": 4.269, "c": 10.433}, "sites": [["La", "2g", 0, 0.5, 0.249], ["Ir", "1a", 0, 0, 0], ["Ir", "2g", 0, 0.5, 0.6337], ["Pd", "1b", 0.5, 0.5, 0], ["Al", "1c", 0.5, 0.5, 0.5], ["Al", "1d", 0, 0, 0.5], ["Al", "2g", 0, 0.5, 0.8778]], "relaxed_in": "r²SCAN", "starting_structure": "a calculated one from the Alexandria database"}, "ground_state": {"method": "r²SCAN", "program": "dft", "energy_above_hull_meV_per_atom": 9, "magnetic_order": "none"}, "notes_on_the_results": {"notes": ["The free electrons' plasma energy is 3.84 eV (4.2 across c and 3.1 along c). The plasmon is given for light polarised across c, where the crystal conducts best. That polarisation's ε₁ first rises through zero at 1.83 eV, but with an ε₂ of 19 that is too damped to count as a plasmon. The lowest zero that is sharp, or has little loss, is the plasmon at 14.58 eV.", "For light polarised across c, the ε₂ of the transitions between bands is already over 1 at 0.3 eV, the lowest energy that is looked at, so no onset is given. A clear window, in which it stays under 1 just above the plasmon, is looked for only where the plasmon lies under 5 eV.", "At 633 nm, by axis, ε is 1.4 + 20i across c and −2.8 + 13i along c.", "The absorption of a small sphere of it in water has no strong, clear peak between 0.5 and 5 eV, but rises to 71 μm² per μm³ by 5 eV. The sphere's plasmon needs ε₁ near −3.5 and a small ε₂.", "From 6.47 eV to 7.35 eV, ε₁ is negative for one polarisation and positive for another, and that is the widest of several such stretches. But to count as hyperbolic it has to be larger in size than ε₂ in both, and no such range is 0.05 eV wide. Within that stretch it comes nearest at 6.88 eV, where ε is 0.77 + 4.9i across c and −0.90 + 4.8i along c."]}, "run_times": {"this_property": ["r²SCAN single point with independent-particle optics (10 atoms, 294 k-points, 147-point k-mesh for the optics, 157 bands, k·p interpolation between the k-points): 85 s on 4 vCPUs (AMD EPYC)."]}}